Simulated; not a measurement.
{"formula": "Y6PtZn5", "space_group": "Cmmm", "property": "orbital make-up of the electronic states", "method": {"name": "r²SCAN, with Löwdin's projections of the states", "program": "our DFT code", "known_error": "In our tests on 61 crystals, our DFT code and VASP agreed within 0.05 eV on a centre and 1 point on a share nine times in ten, but another choice of orbitals often changes a share by 10 to 60% of itself, and typically moves a centre by 0.1 eV, or by 0.3 for an early metal's d and 0.7 for a metal's p."}, "notes": ["Our DFT code projects the states on free atoms' orbitals, made orthogonal by Löwdin's method, and our own script averages over energy, so counts and shares are approximate.", "A shell's centre is the mean energy of the middle 80% of its filled states, over all its element's atoms, and its marks are the means around their 10% and 90% points. Its count includes its share of the bonds, so a formally empty shell has one too.", "In our tests against measurement (in arXiv:1505.05245 and arXiv:2007.11150), r²SCAN put the d states of Zn and Cd 1.6 to 3.2 eV too high.", "Energies are from the Fermi level, and states are counted down to −12 eV, or −17 for Y 4d and Zn 3d. A shell may have gaps between its marks, so its centre is a mean and needn't be a level. Weight in a distant band can pull a mark far out, and the centre too.", "Densities of states are of both spins, and are converged to about 5%, except beside narrow peaks and in dips. Those at the Fermi level are averaged over about 0.1 eV, so beside a steep edge they take in its tail.", "The rest of the states lies in shells that aren't named, such as most elements' outer s, or in no orbital, as between the atoms. Most metals' empty p shells aren't projected on, so their neighbours' counts and shares take in part of that weight.", "The d shell of Y is wide enough to take in part of the neighbours' states, so its weight in the filled states and at the Fermi level can be too high.", "These states are calculated without spin–orbit coupling, which would split Pt 5d."], "values": {"filled_shells": {"Y 4d": {"electrons_per_atom": 2.4, "centre_eV": -1.98, "lower_mark_eV": -4.8, "upper_mark_eV": -0.3}, "Pt 5d": {"electrons_per_atom": 9.0, "centre_eV": -3.55, "lower_mark_eV": -4.1, "upper_mark_eV": -2.8}, "Zn 3d": {"electrons_per_atom": 9.9, "centre_eV": -7.27, "lower_mark_eV": -7.4, "upper_mark_eV": -7.1}}, "states_at_the_fermi_level_per_eV_per_atom": 0.69, "mean_states_per_eV_per_atom_in_ranges_from_the_fermi_level": {"−1.5 to 0 eV": 0.64, "−0.3 to 0 eV": 0.62, "0 to 0.3 eV": 0.66, "0 to 1.5 eV": 0.7}, "shares_at_the_fermi_level_percent": {"Y 4d": 70, "Pt 5d": 1, "Zn 3d": 1, "the rest": 28}, "states_at_the_fermi_level_per_eV_per_atom_of_its_element": {"Y 4d": 0.97, "Pt 5d": 0.12, "Zn 3d": 0.015}}, "structure": {"cell": {"a": 5.015, "b": 15.05, "c": 7.083}, "sites": [["Y", "4k", 0, 0, 0.2435], ["Y", "8n", 0, 0.3367, 0.2476], ["Pt", "2b", 0.5, 0, 0], ["Zn", "2c", 0.5, 0, 0.5], ["Zn", "4i", 0, 0.1744, 0], ["Zn", "4j", 0, 0.1687, 0.5]], "relaxed_in": "r²SCAN", "starting_structure": "a calculated one from the Alexandria database"}, "ground_state": {"method": "r²SCAN", "program": "our DFT code", "energy_above_hull_meV_per_atom": 4, "magnetic_order": "none"}, "notes_on_the_results": {"notes": ["Within 1.5 eV of the Fermi level the density of states, per eV and atom and averaged over about 0.1 eV, is highest (1.19) at the upper end of that range. Within 1.5 eV of the Fermi level it is lowest (0.39) at +1.05 eV."]}, "run_times": {"this_property": ["Our DFT code, r²SCAN single point with density of states (12 atoms, 320 k-points, 1,960-point k-mesh for the density of states): 58 s on 16 vCPUs (AMD EPYC)."]}}